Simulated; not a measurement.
{"formula": "SrSi(BO3)2", "space_group": "R-3", "property": "orbital make-up of the electronic states", "method": {"name": "r²SCAN, with Löwdin's projections of the states", "program": "our DFT code", "known_error": "In our tests on 61 crystals, our DFT code and VASP agreed within 0.05 eV on a centre and 1 point on a share nine times in ten, but another choice of orbitals often changes a share by 10 to 60% of itself, and typically moves a centre by 0.1 eV, or by 0.3 for an early metal's d and 0.7 for a metal's p."}, "notes": ["Our DFT code projects the states on free atoms' orbitals, made orthogonal by Löwdin's method, and our own script averages over energy, so counts and shares are approximate.", "A shell's centre is the mean energy of the middle 80% of its filled states, over all its element's atoms, and its marks are the means around their 10% and 90% points. Its count includes its share of the bonds, so a formally empty shell has one too.", "What a shell has below the lowest energy that is counted, as in the 2s bands of N, O and F, is left out, so its count can be short.", "Energies are from the valence-band top, and states are counted down to −12 eV. A shell may have gaps between its marks, so its centre is a mean and needn't be a level. Weight in a distant band can pull a mark far out, and the centre too.", "The shares of the highest filled and the lowest empty state are means over any states that are degenerate with them. Those within 0.3 eV can differ, since a flatter band nearby can outweigh that state.", "The rest of the states lies in shells that aren't named, such as most elements' outer s, or in no orbital, as between the atoms. Most metals' empty p shells aren't projected on, so their neighbours' counts and shares take in part of that weight.", "The empty d shell of Sr is projected on for the shares, and not for the counts.", "The d shell of Sr is wide enough to take in part of the neighbours' states, so its weight in the filled states can be too high.", "The remaining notes are on the crystal's structure and ground state.", "The gap in r²SCAN is typically 20 to 30% too narrow, by our tests."], "values": {"filled_shells": {"Si 3p": {"electrons_per_atom": 1.0, "centre_eV": -5.82, "lower_mark_eV": -7.2, "upper_mark_eV": -2.8}, "B 2p": {"electrons_per_atom": 1.1, "centre_eV": -4.49, "lower_mark_eV": -6.7, "upper_mark_eV": -1.8}, "O 2p": {"electrons_per_atom": 5.0, "centre_eV": -2.69, "lower_mark_eV": -6.6, "upper_mark_eV": -0.3}}, "shares_within_0.3_eV_of_the_valence_band_top_percent": {"O 2p": 95, "B 2p": 1, "Sr 4d": 1, "the rest": 2}, "shares_within_0.3_eV_of_the_conduction_band_bottom_percent": {"B 2p": 42, "O 2p": 14, "Sr 4d": 14, "Si 3p": 1, "the rest": 28}, "shares_of_the_highest_filled_state_percent": {"O 2p": 97, "B 2p": 1, "the rest": 2}, "shares_of_the_lowest_empty_state_percent": {"B 2p": 58, "O 2p": 15, "the rest": 27}}, "structure": {"cell": {"a": 4.688, "c": 16.048}, "sites": [["Sr", "3a", 0, 0, 0], ["Si", "3b", 0, 0, 0.5], ["B", "6c", 0, 0, 0.2268], ["O", "18f", 0.01, 0.4205, 0.8984]], "relaxed_in": "r²SCAN", "starting_structure": "a calculated one from the Open Quantum Materials Database"}, "ground_state": {"method": "r²SCAN", "program": "our DFT code", "energy_above_hull_meV_per_atom": 85, "magnetic_order": "none"}, "run_times": {"this_property": ["Our DFT code, r²SCAN single point with density of states, 2 runs (10 atoms, 7×7×7 k-mesh, 14×14×14 k-mesh for the density of states): 12 to 14 s each on 16 vCPUs (AMD EPYC).", "Of these, the runs added for the analysis of the shells (methods run: r²SCAN) used 3.7 vCPU-minutes.", "Of these, the runs added for the analysis of the band edges (methods run: r²SCAN) used 3.2 vCPU-minutes.", "A calculation may also rest on runs that weren't added for it."]}}